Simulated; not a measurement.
{"formula": "La2Cu2Ga3", "space_group": "Cmcm", "property": "Bader charges", "method": {"name": "r²SCAN, with Bader's analysis of the density", "program": "our DFT code", "known_error": "In our tests on over 100 crystals, our DFT code's and VASP's mean charges of an element differed by 0.01 e in the median, and by about 0.3 e at most, in perchlorates, where our DFT code's match a calculation with all the electrons."}, "notes": ["Sites are numbered by element in the order of the structure's list, and are given only where an element's atoms differ by 0.05 e or more.", "A Bader charge is not an oxidation state: in a salt it's usually smaller, and in an alloy it also counts how the atoms share the space.", "Our own script averages the atoms' charges, and gives any maximum of the density on a bond between two like atoms of a non-metal or metalloid to those atoms.", "Electrons between the atoms, as in an electride, count as an atom's unless the density has a maximum there."], "structure": {"cell": {"a": 4.441, "b": 18.802, "c": 7.032}, "sites": [["La", "4c", 0, 0.0588, 0.25], ["La", "4c", 0, 0.8369, 0.25], ["Cu", "8f", 0, 0.3157, 0.5703], ["Ga", "4c", 0, 0.2244, 0.25], ["Ga", "8f", 0, 0.44, 0.0739]], "relaxed_in": "r²SCAN", "starting_structure": "a calculated one from the Alexandria database"}, "values": {"mean_charges_e": {"La": 1.41, "Cu": -0.42, "Ga": -0.66}, "charges_of_unlike_sites_e": {"Ga1": -0.44, "Ga2": -0.77}, "mean_basin_volumes_Å3": {"La": 22.9, "Cu": 17.5, "Ga": 22.0}}, "ground_state": {"method": "r²SCAN", "program": "our DFT code", "energy_above_hull_meV_per_atom": 86, "magnetic_order": "none"}, "run_times": {"this_property": ["Our DFT code, r²SCAN single point with Bader charges (14 atoms, 360 k-points): 38 s on 16 vCPUs (Intel Xeon)."]}}